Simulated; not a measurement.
{"formula": "AlCrSe3", "space_group": "P2_1/m", "property": "electric field gradients and quadrupole couplings", "method": {"name": "r²SCAN+rVV10", "program": "dft", "known_error": "In our tests on 74 crystals, none a known magnet or with a U, 83 quadrupole couplings lay typically 10% from the measured ones, but small ones can be far off, and in four salts with nearly degenerate d orbitals Fe's Mössbauer splittings were mostly 1.6 to 3 times too large."}, "notes": ["The gradients are for atoms at rest. Vzz is the tensor's principal value of largest size. A coupling is the size of eQVzz/h, for the isotope's tabulated quadrupole moment Q (Stone, IAEA, INDC(NDS)-0833, 2021). A site's number counts its element's sites in the structure's order.", "The gradients are those of the magnetic state, whose order, uneven filling of the orbitals or slight distortion can give a site a gradient or an asymmetry that the structure's symmetry forbids. Where it makes a site's atoms differ, the largest is given. An NQR line leaves out the hyperfine field of that order, which would split it.", "The remaining notes are on the crystal's structure and ground state.", "Without a U, the gap in r²SCAN+rVV10 of a compound with moments on an open d shell can be several times too narrow.", "r²SCAN+rVV10 can choose the wrong magnetic order, or give one to a crystal that really has none."], "caution": "Some of these results are doubtful; see the notes after them.", "structure": {"cell": {"a": 6.253, "b": 3.726, "c": 10.147, "beta": 96.9}, "sites": [["Al", "2e", 0.0144, 0.25, 0.2468], ["Cr", "2e", 0.5336, 0.25, 0.6635], ["Se", "2e", 0.2659, 0.25, 0.4488], ["Se", "2e", 0.6383, 0.25, 0.2179], ["Se", "2e", 0.8356, 0.25, 0.8573]], "relaxed_in": "r²SCAN+rVV10", "starting_structure": "a calculated one from the Alexandria database"}, "values": {"sites": {"Al": {"Vzz_1e21_V_per_m2": 2.16, "asymmetry": 0.72, "Vzz_axis": "at 80° to its shortest bond (to Se)", "isotope": "27Al", "quadrupole_coupling_size_MHz": 7.65, "highest_NQR_line_MHz": 2.12}, "Cr": {"Vzz_1e21_V_per_m2": 2.58, "asymmetry": 0.31, "isotope": "53Cr", "quadrupole_coupling_size_MHz": 9.36, "highest_NQR_line_MHz": 4.76}, "Se1": {"Vzz_1e21_V_per_m2": 7.29, "asymmetry": 0.18}, "Se2": {"Vzz_1e21_V_per_m2": -11.2, "asymmetry": 0.85}, "Se3": {"Vzz_1e21_V_per_m2": -4.49, "asymmetry": 0.31}}}, "ground_state": {"method": "r²SCAN+rVV10", "program": "dft", "energy_above_hull_meV_per_atom": 60, "magnetic_order": "antiferromagnetic"}, "notes_on_the_results": {"notes": ["By Löwdin's projections, Al's p orbital along the axis of Vzz holds 0.52 electrons, and the two across it 0.57 each on average. These counts move charge from anions to cations, so they compare only between sites with like neighbours, and to about 0.03 electron. In our tests an imbalance of under 0.2 electron followed the gradient poorly.", "Where the asymmetry is near 1, Vzz's sign and axis say little.", "The remaining notes are on the crystal's structure and ground state.", "The crystal lies 60 meV per atom above another structure of this formula, one built by analogy with a form of GaCrSe₃, in space group Pnma."]}, "run_times": {"this_property": ["r²SCAN+rVV10 single point with electric field gradients (20 atoms, 84 k-points, spin-polarised): 44 s on 16 vCPUs (Intel Xeon).", "r²SCAN+rVV10 single point (20 atoms, 84 k-points, spin-polarised): 26 s on 16 vCPUs (AMD EPYC).", "Together these used 19 vCPU-minutes."]}}